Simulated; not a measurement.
{"molecule": "PtF6", "what": "How platinum hexafluoride ionises, takes up an electron and breaks into ions, in the gas", "formula": "F6Pt", "about": "Each species is calculated as one molecule in vacuum, in its lowest form found. Molecules are chosen to fill series, and some have never been made.", "series": ["The ions of MF6, in the gas", "The ions of PtFₙ, in the gas", "Ions by the loss of F from MF6, in the gas", "Ions by the loss of F from PtFₙ, in the gas"], "method": {"program": "PySCF 2.15.1, with density fitting. Our own code converges most of its orbitals, by direct minimisation, moves the atoms, and does some of its sums in a faster order.", "structures": "Relaxed in ωB97X-D3(BJ) and def2-TZVP (def2-SVP on C and H past 12 atoms), with core potentials beyond Kr, and with diffuse s and p functions for an anion. Differences of its forces gave the harmonic vibrations. Hirshfeld's charges and spins rest on spherical, spin-restricted Hartree–Fock atoms in their ground configurations, with fractional fillings.", "search": "A neutral's shapes, conformers and spins were searched with the learned potential OrbMol-v2, and then with DFT. Each ion was relaxed in its likely spins, first in def2-SVP, from the neutral's structure, from forms that the potential proposed and, with up to 8 atoms, from stretched and bent ones. It's the lowest form that any start reached, even if its bonds changed. Other isomers weren't searched for, and may lie lower.", "energies": "Differences of single points on those structures, with all electrons and scalar relativity (X2C), in x2c-TZVPPall with diffuse s, p and d functions (on H, x2c-TZVPall with a diffuse s). Each electronic state is the lowest found in ωB97X-D3(BJ), and the other methods start from it. Open shells are unrestricted, and so is a singlet where that was found to lower it. The main method is ωB97M-V, whose VV10 term is added after convergence, and B2GP-PLYP is a double hybrid. Each species has the spin that is lowest in ωB97M-V, unless all three other functionals put another lower. PBE0, and r²SCAN more so, tend to spread a hole or an extra electron too widely, which makes such ions too stable. An anion counts only if it holds its electron, in ωB97M-V and at its own structure, since the energy of one that doesn't depends on the basis.", "shared_terms": "Every method's value includes the same spin–orbit shift, from two-component X2C with Boettger's screening, in a split-valence basis, with 30% exact and 70% non-collinear Slater exchange, whose spin part is scaled where a transition metal's spin would otherwise change. In tests that scaling itself lowered a state by up to 0.14 eV (2% of an ionisation energy), and which states had it isn't recorded. The shift can also miss much of a degenerate level's lowering, which matters most in small radicals of heavy metals. Adiabatic values and thresholds are for 0 K, with the same unscaled zero-point energies. Vertical ones have none. An affinity is positive where the anion lies below the neutral.", "neutrals_whose_search_was_refined_in_PBE0-D3(BJ)_in_dft": ["PtF6", "PtF5"]}, "checks_against_measurements": ["On 24 measured vertical ionisation energies of transition metals' compounds (d⁰ and d¹⁰ halides and oxides, metallocenes and two carbonyls), ωB97M-V is off by a mean of 0.22 eV (2.3%), which passes the limit of 5% that was set beforehand, as do its trends. It had no case like this one, so this counts as unchecked.", "On 23 measured adiabatic ionisation energies of transition metals' compounds (small oxides, carbonyls, Cp compounds and three monofluorides), ωB97M-V is off by a mean of 0.22 eV (2.9%), which passes the limit of 5% that was set beforehand, as do its trends. It had no case like this one, so this counts as unchecked.", "On 36 measured adiabatic electron affinities of transition metals' compounds (mostly oxides and carbonyls, with only two halides), ωB97M-V is off by a mean of 0.20 eV (9.8%), which passes the limit of 12% that was set beforehand, as do its trends. It had no case like this one, so this counts as unchecked.", "On 14 measured vertical detachment energies (two thirds of them of metal halides' closed-shell anions), ωB97M-V is off by a mean of 0.13 eV (2.7%), but that is too few to judge. It gave no value for 1 more. Its mean signed error is -2.0%, and its largest is 0.22 eV. Its differences between related molecules are 17% off, and 5 of the 5 that are clearly not zero have the right sign. The other methods' mean errors are PBE0-D3(BJ) 11.1% on 14, r²SCAN-D4 15.0% on 14, B2GP-PLYP-D3(BJ) 5.4% on 14, CCSD(T) 1.2% on 14.", "On 16 measured thresholds of dissociative ionisation (of halomethanes, three hydrides and three carbonyls), ωB97M-V is off by a mean of 0.25 eV (2.1%), which passes the limit of 3% that was set beforehand, as do its trends. It had no case like this one, so this counts as unchecked.", "Vertical affinities and the other thresholds have no check of their own."], "check_of_the_search": "120 of these molecules, of up to 25 atoms, were drawn at random and calculated again from other starts, with twice the search. Of 63 main-group ones, 59 kept their ionisation energies and adiabatic affinity within 0.05 eV (about 0.5% of an ionisation energy), and in 1 a value changed by over 0.2 eV or only one search found the ion. Of 57 with a transition metal, 54 kept their ionisation energies and adiabatic affinity within 0.05 eV (about 0.5% of an ionisation energy), and in none a value changed by over 0.2 eV or only one search found the ion.", "check_in_a_second_code": "Psi4 1.11 repeated ωB97M-V's single points for 56 small molecules drawn at random, from its own first guess and with no search for the electronic state. Of 99 adiabatic ionisation energies and affinities, 88 agree within 0.02 eV (about 0.2% of an ionisation energy, or 1% of an affinity), and 9 differ by over 0.1 eV. In 8 of those Psi4's total energies are the higher, as they would be if it stopped in a higher state. The median difference is 0.3 meV. ", "doubts": ["Some of these results are doubtful; see the notes after them."], "ionisation": {"vertical_ionisation_energy": {"eV": {"ωB97M-V": 14.07, "PBE0-D3(BJ)": 13.61, "r²SCAN-D4": 12.86, "B2GP-PLYP-D3(BJ)": 13.15}, "agreement": "They agree on its sign, and span 1.21 eV (9% of ωB97M-V's).", "of_which_eV": {"spin–orbit": 0.3}}, "adiabatic_ionisation_energy": {"eV": {"ωB97M-V": 13.92, "PBE0-D3(BJ)": 13.49, "r²SCAN-D4": 12.88, "B2GP-PLYP-D3(BJ)": 13.23}, "agreement": "They agree on its sign, and span 1.04 eV (7% of ωB97M-V's).", "of_which_eV": {"zero-point": 0.02, "spin–orbit": 0.29}}, "the_ion's_relaxation_from_the_neutral's_structure_in_ωB97M-V_eV": -0.15, "the_orbital_that_is_emptied_in_ωB97M-V": {"percent_on": {"F 2p": 59, "Pt 5d": 40}, "rms_radius_Å": 1.6, "without_that_electron_it_is_a": "quartet"}}, "attachment": {"vertical_electron_affinity": {"eV": {"ωB97M-V": 6.9, "PBE0-D3(BJ)": 6.47, "r²SCAN-D4": 5.86, "B2GP-PLYP-D3(BJ)": 6.48}, "agreement": "They agree on its sign, and span 1.04 eV (15% of ωB97M-V's).", "of_which_eV": {"spin–orbit": 0.13}}, "adiabatic_electron_affinity": {"eV": {"ωB97M-V": 7.08, "PBE0-D3(BJ)": 6.63, "r²SCAN-D4": 6.11, "B2GP-PLYP-D3(BJ)": 6.7}, "agreement": "They agree on its sign, and span 0.97 eV (14% of ωB97M-V's).", "of_which_eV": {"zero-point": 0.03, "spin–orbit": 0.1}}, "anion's_vertical_detachment_energy": {"eV": {"ωB97M-V": 7.36, "PBE0-D3(BJ)": 6.88, "r²SCAN-D4": 6.21, "B2GP-PLYP-D3(BJ)": 6.82}, "agreement": "They agree on its sign, and span 1.15 eV (16% of ωB97M-V's).", "of_which_eV": {"spin–orbit": 0.12}}, "the_ion's_relaxation_from_the_neutral's_structure_in_ωB97M-V_eV": -0.18, "the_extra_electron's_orbital_in_the_relaxed_anion_in_ωB97M-V": {"percent_on": {"F 2p": 52, "Pt 5d": 46}, "rms_radius_Å": 1.6, "without_that_electron_it_is_a": "triplet"}}, "breaking": {"a_threshold_is": "The least energy that an electron has to bring, for two parts at rest in their lowest forms. An ion can appear later than that, since no barrier or rate of breaking is calculated, and attachment happens only at the molecule's resonances, which aren't calculated either. A negative threshold means that the step gives out energy. To break a bond into neutrals or an ion pair, an electron usually has to excite the molecule first, which can take several eV more than the energy given. Only the breaks that are listed were calculated, and another, such as one within a ligand or the loss of H2 or HX, may need less.", "breaks": [{"parts": [{"species": "PtF5", "name": "platinum pentafluoride", "spins": {"PtF5": "doublet", "PtF5⁺": "triplet", "PtF5⁻": "singlet"}, "in_ωB97M-V_eV": {"adiabatic ionisation energy": 13.25, "adiabatic electron affinity": 5.9}}, {"species": "F", "name": "fluorine atom", "spins": {"F": "doublet", "F⁺": "triplet", "F⁻": "singlet"}, "in_ωB97M-V_eV": {"adiabatic ionisation energy": 17.43, "adiabatic electron affinity": 3.34}}], "thresholds": [{"bond dissociation energy at 0 K": "PtF6 → PtF5 + F", "eV": {"ωB97M-V": 1.91, "PBE0-D3(BJ)": 2.18, "r²SCAN-D4": 2.82, "B2GP-PLYP-D3(BJ)": 2.23}, "agreement": "They agree on its sign, and span 0.91 eV (48% of ωB97M-V's).", "of_which_eV": {"zero-point": -0.09, "spin–orbit": 0.06}}, {"dissociative ionisation": "e⁻ + PtF6 → PtF5⁺ + F + 2 e⁻", "eV": {"ωB97M-V": 15.16, "PBE0-D3(BJ)": 15.07, "r²SCAN-D4": 15.23, "B2GP-PLYP-D3(BJ)": 15.16}, "agreement": "They agree on its sign, and span 0.16 eV (1% of ωB97M-V's).", "of_which_eV": {"zero-point": -0.08, "spin–orbit": 0.09}, "dissociation_energy_of_PtF6⁺_into_these_in_ωB97M-V_eV": 1.24}, {"dissociative ionisation": "e⁻ + PtF6 → PtF5 + F⁺ + 2 e⁻", "eV": {"ωB97M-V": 19.34, "PBE0-D3(BJ)": 19.61, "r²SCAN-D4": 20.34, "B2GP-PLYP-D3(BJ)": 19.6}, "agreement": "They agree on its sign, and span 1.00 eV (5% of ωB97M-V's).", "of_which_eV": {"zero-point": -0.09, "spin–orbit": 0.07}, "dissociation_energy_of_PtF6⁺_into_these_in_ωB97M-V_eV": 5.42}, {"dissociative attachment": "e⁻ + PtF6 → PtF5⁻ + F", "eV": {"ωB97M-V": -4.0, "PBE0-D3(BJ)": -3.34, "r²SCAN-D4": -2.29, "B2GP-PLYP-D3(BJ)": -3.51}, "agreement": "They agree on its sign, and span 1.71 eV (43% of ωB97M-V's).", "of_which_eV": {"zero-point": -0.12, "spin–orbit": 0.19}, "dissociation_energy_of_PtF6⁻_into_these_in_ωB97M-V_eV": 3.08}, {"dissociative attachment": "e⁻ + PtF6 → PtF5 + F⁻", "eV": {"ωB97M-V": -1.43, "PBE0-D3(BJ)": -1.04, "r²SCAN-D4": -0.47, "B2GP-PLYP-D3(BJ)": -1.13}, "agreement": "They agree on its sign, and span 0.96 eV (67% of ωB97M-V's).", "of_which_eV": {"zero-point": -0.09, "spin–orbit": 0.07}, "dissociation_energy_of_PtF6⁻_into_these_in_ωB97M-V_eV": 5.65}, {"ion pair": "e⁻ + PtF6 → PtF5⁺ + F⁻ + e⁻", "eV": {"ωB97M-V": 11.83, "PBE0-D3(BJ)": 11.85, "r²SCAN-D4": 11.95, "B2GP-PLYP-D3(BJ)": 11.81}, "agreement": "They agree on its sign, and span 0.14 eV (1% of ωB97M-V's).", "of_which_eV": {"zero-point": -0.08, "spin–orbit": 0.09}}]}], "notes": ["In ωB97M-V the lowest dissociative ionisation here is e⁻ + PtF6 → PtF5⁺ + F + 2 e⁻, at 15.16 eV. It's the lowest in the other methods too.", "In ωB97M-V the lowest dissociative attachment here is e⁻ + PtF6 → PtF5⁻ + F, at -4.00 eV. It's the lowest in the other methods too."]}, "structures": [{"species": "PtF6", "spin": "triplet", "⟨S²⟩_in_ωB97M-V": 2.01, "spins_relaxed": ["singlet", "triplet"], "electronic_energies_of_other_low_spins_over_this_one_eV": {"singlet": {"ωB97M-V": 0.19, "PBE0-D3(BJ)": 0.17, "r²SCAN-D4": 0.14, "B2GP-PLYP-D3(BJ)": 0.14, "note": "This is a mixture of spins (⟨S²⟩ is 1.00 in ωB97M-V), so the pure singlet's gap may differ much. It's probably about twice as large."}}, "in_ωB97X-D3(BJ)": {"parts": [{"part": "Pt", "count": 1, "Hirshfeld_charge_e": 1.05, "Hirshfeld_spin": 1.03}, {"part": "F", "count": 2, "distances_Å": {"Pt–F": 1.824}, "Hirshfeld_charge_e": -0.15, "Hirshfeld_spin": 0.19}, {"part": "F", "count": 4, "distances_Å": {"Pt–F": 1.853}, "Hirshfeld_charge_e": -0.19, "Hirshfeld_spin": 0.15}], "angles_degrees": {"F–Pt–F": [90, 180]}, "zero_point_energy_eV": 0.4, "harmonic_wavenumbers_cm⁻¹": "178 221 230 232 250 258 260 305 306 649 671 710 722 722 743", "atoms_Å": "Pt 0.000 0.000 0.000; F -0.359 1.774 0.231; F -0.587 -0.343 1.724; F 0.359 -1.774 -0.230; F 0.587 0.343 -1.724; F 1.719 0.266 0.637; F -1.719 -0.265 -0.637"}}, {"species": "PtF6⁺", "spin": "quartet", "⟨S²⟩_in_ωB97M-V": 3.76, "spins_relaxed": ["doublet", "quartet"], "electronic_energies_of_other_low_spins_over_this_one_eV": {"doublet": {"ωB97M-V": 0.36, "PBE0-D3(BJ)": 0.33, "r²SCAN-D4": 0.29, "B2GP-PLYP-D3(BJ)": 0.25, "note": "This is a mixture of spins (⟨S²⟩ is 1.76 in ωB97M-V), so the pure doublet's gap may differ much."}}, "starts_relaxed": {"by the learned potential": 30, "by DFT": 12}, "in_ωB97X-D3(BJ)": {"parts": [{"part": "Pt", "count": 1, "Hirshfeld_charge_e": 1.25, "Hirshfeld_spin": 1.36}, {"part": "F", "count": 6, "distances_Å": {"Pt–F": 1.811}, "Hirshfeld_charge_e": -0.04, "Hirshfeld_spin": 0.27}], "angles_degrees": {"F–Pt–F": [90, 180]}, "zero_point_energy_eV": 0.417, "harmonic_wavenumbers_cm⁻¹": "165 167 171 284 286 288 296 298 298 689 689 743 781 781 782", "atoms_Å": "Pt 0.000 0.000 0.000; F 0.489 -1.707 0.356; F -1.602 -0.586 -0.608; F -0.489 1.707 -0.356; F 0.688 -0.151 -1.668; F 1.602 0.586 0.608; F -0.688 0.150 1.668"}}, {"species": "PtF6⁻", "spin": "doublet", "⟨S²⟩_in_ωB97M-V": 0.75, "starts_relaxed": {"by the learned potential": 24, "by DFT": 5}, "in_ωB97X-D3(BJ)": {"parts": [{"part": "Pt", "count": 1, "Hirshfeld_charge_e": 0.83, "Hirshfeld_spin": 0.62}, {"part": "F", "count": 4, "distances_Å": {"Pt–F": 1.873}, "Hirshfeld_charge_e": -0.28, "Hirshfeld_spin": 0.1}, {"part": "F", "count": 2, "distances_Å": {"Pt–F": 1.924}, "Hirshfeld_charge_e": -0.35, "Hirshfeld_spin": -0.01}], "angles_degrees": {"F–Pt–F": [90, 180]}, "zero_point_energy_eV": 0.374, "harmonic_wavenumbers_cm⁻¹": "201 203 210 211 257 266 269 270 306 603 611 623 662 663 672", "atoms_Å": "Pt 0.000 0.000 0.000; F 0.159 1.730 0.698; F -1.220 0.653 -1.336; F -1.440 -0.331 1.151; F 1.442 0.334 -1.147; F 1.219 -0.656 1.336; F -0.160 -1.729 -0.701"}}], "notes_on_the_results": {"doubts": ["ωB97M-V lies 0.49 eV outside the other functionals' range for e⁻ + PtF6 → PtF5⁻ + F (and over 0.3 eV for the adiabatic electron affinity, the vertical electron affinity, the adiabatic ionisation energy, the vertical ionisation energy, the anion's vertical detachment energy and 1 more threshold), so the main value is unsure. In smaller compounds of transition metals where it did so, CCSD(T) usually lay towards the others.", "The spin–orbit shift, which is only rough for a transition metal's ions, is 0.30 eV for the vertical ionisation energy."]}, "run_times": ["ωB97X-D3(BJ) relaxations of a neutral species, with its vibrations, and its single points in four functionals and with spin–orbit coupling, and its ions at that structure, its Hartree–Fock orbitals and its dipole in small fields, in PySCF, 2 runs (6 to 7 atoms): 1,194 to 1,254 s each on 8 vCPUs (AMD EPYC).", "search over the ions' shapes, conformers and spins, with the learned potential OrbMol-v2, 2 runs (6 to 7 atoms): 38 to 42 s each on 4 vCPUs (AMD EPYC, Intel Xeon).", "ωB97X-D3(BJ) relaxations of a cation, with its vibrations, and its single points in four functionals and with spin–orbit coupling, in PySCF, 2 runs (6 to 7 atoms): 1,964 to 2,542 s each on 8 vCPUs (AMD EPYC).", "ωB97X-D3(BJ) relaxations of an anion, with its vibrations, and its single points in four functionals and with spin–orbit coupling, in PySCF, 2 runs (6 to 7 atoms): 979 to 1,318 s each on 8 vCPUs (AMD EPYC).", "ωB97X-D3(BJ) relaxations of a neutral species, with its vibrations, and its single points in four functionals and with spin–orbit coupling, and its ions at that structure, its Hartree–Fock orbitals and its dipole in small fields, in PySCF (1 atoms): 14 s on 4 vCPUs (AMD EPYC).", "ωB97X-D3(BJ) relaxations of a cation, with its vibrations, and its single points in four functionals and with spin–orbit coupling, in PySCF (1 atoms): 10 s on 4 vCPUs (AMD EPYC).", "ωB97X-D3(BJ) relaxations of an anion, with its vibrations, and its single points in four functionals and with spin–orbit coupling, in PySCF (1 atoms): 13 s on 4 vCPUs (AMD EPYC)."]}